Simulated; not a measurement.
{"formula": "Ru2Ge3", "space_group": "P-4c2", "property": "the gap and the moments in a hybrid functional", "method": {"name": "a hybrid functional, starting from the crystal as relaxed in r²SCAN", "program": "dft", "settings": {"hybrid": "r2SCANh"}, "run_in": "r²SCANh", "as_run": ["The DFT code calculated the crystal as relaxed in r²SCAN, with no atom moved, in r²SCANh, which has 10% exact exchange at every range, with the rest of exchange and correlation from r²SCAN."], "in_general": "Bands and any moments are made self-consistent in the hybrid from the ground state's magnetic order, with atoms held and without spin–orbit coupling. The less a crystal screens, the more exact exchange it needs. In our tests against 125 nonmagnetic solids' measured gaps, HSE06 was mostly nearer where PBE0 gave under 5 eV, which averaged 0.5 too wide. PBE0 was nearer above. Beyond 6.5 eV both fell short. The DFT code gives the levels and the moments, and our own scripts find the band edges among them."}, "notes": ["The DFT code calculated the crystal as relaxed in r²SCAN, with no atom moved, in r²SCANh, which has 10% exact exchange at every range, with the rest of exchange and correlation from r²SCAN."], "structure": {"cell": {"a": 5.736, "c": 9.278}, "sites": [["Ru", "2a", 0, 0, 0.25], ["Ru", "2d", 0.5, 0.5, 0], ["Ru", "4i", 0, 0.5, 0.1233], ["Ge", "4e", 0.3265, 0.3265, 0.25], ["Ge", "8j", 0.1517, 0.2823, 0.9143]], "relaxed_in": "r²SCAN", "starting_structure": "a calculated one from the Materials Project"}, "values": {"band_gap_by_r²SCANh_in_eV": 0.86}, "notes_on_the_results": {"notes": ["Band gap (r²SCANh): 0.86 eV, direct, at Γ. r²SCAN's own gap is 0.46 eV, and direct."]}, "run_times": {"this_calculation": ["r²SCANh single point (20 atoms, 75 k-points): 1.9 min on 16 vCPUs (Intel Xeon).", "r²SCANh single point with band energies (20 atoms, 75 k-points, bands at 4 k-points): 3.3 min on 16 vCPUs (Intel Xeon).", "Together these used 83 vCPU-minutes."]}}